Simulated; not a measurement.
{"formula": "Nb6Co16Ge7", "space_group": "Fm-3m", "property": "magnetic ground state among collinear orders", "method": {"name": "r²SCAN", "program": "dft", "known_error": "On metals of V to Ni other than oxides and halides in our tests, it told rightly whether a magnet has a net moment or is an antiferromagnet in 82 of 96, made strong magnets' net moments 14% too large on average, and gave moments to 13 of 22 that have no magnetic order. Its competing phases and elements may have used one too. Put on one zero, their energies agreed within 0.13 meV per atom in nine of ten, but about one magnetic run in fifty ended in another state."}, "notes": ["The moments are spins alone, and a site's is that within a sphere whose radius is about 0.4 of its atom's shortest bond.", "A label such as Co1 counts that element's sites, in the structure's order.", "r²SCAN puts the magnetic metals Cr, Fe and Co too low in energy beside many of their compounds, so one that has been made can seem unstable, most of all where that element is among its competing phases.", "r²SCAN can give a metal moments that are too large, or that the real one lacks, and can choose the wrong order."], "caution": "Some of these results are doubtful; see the notes after them.", "values": {"magnetic_order": "antiferromagnetic", "kind_of_order_is_decided_in_this_method": true, "net_moment_μB_per_formula_unit": 0.0, "site_moments_μB": {"Co1": [1.1, -1.1], "Co2": [1.38, -1.38]}, "list_of_orders": [{"order": "the ground state's order (spins opposed in none of the Co1–Co2 pairs at 2.53 Å and all of the Co1–Co1 pairs at 2.71 Å)", "energy_meV_per_magnetic_atom": -43}, {"order": "parallel spins", "energy_meV_per_magnetic_atom": 0}, {"order": "spins opposed in 1/3 of the Co1–Co2 pairs at 2.53 Å and 2/3 of the Co1–Co1 pairs at 2.71 Å (0.7 to 1.1 μB on Co)", "energy_meV_per_magnetic_atom": 27}, {"order": "spins opposed in all of the Co1–Co2 pairs at 2.53 Å and all of the Co1–Co1 pairs at 2.71 Å (0.6 μB on Co)", "energy_meV_per_magnetic_atom": 62}]}, "structure": {"cell": {"a": 11.364}, "sites": [["Nb", "24e", 0.2977, 0, 0], ["Co", "32f", 0.1191, 0.1191, 0.1191], ["Co", "32f", 0.3289, 0.3289, 0.3289], ["Ge", "4a", 0, 0, 0], ["Ge", "24d", 0, 0.25, 0.25]], "relaxed_in": "r²SCAN", "starting_structure": "a calculated one from the Materials Project"}, "ground_state": {"method": "r²SCAN", "program": "dft", "energy_above_hull_meV_per_atom": 111}, "notes_on_the_results": {"notes": ["By their coarse meshes of k-points, the list's energies can be several meV off.", "Spins are parallel out to 2.54 Å, and opposed in all of the Co1–Co1 pairs at 2.71 Å and in none at 3.83 Å.", "This is the lowest state found from 72 collinear starts. The list's distances and energies, per Co, are from rougher runs with fewer k-points, on one structure close to the final one. With the two compared states relaxed and with the full k-points, this state lies 39 meV per Co below parallel spins. The list leaves out further states, from +30 up."]}}